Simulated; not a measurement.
{"step": "SiClF3* → SiClF2* + F*", "face": "HfSi(210)", "about": "Part of a network of reactions for the thermal atomic layer deposition of HfSi on itself. The slab was cut from the crystal at rev-vdW-DF2's lattice (a = 6.878, b = 3.778, c = 5.234 Å), and is 6.0 Å thick, with its lowest 42% of atoms held and Si outermost. In rev-vdW-DF2 it had the lowest surface energy of 39 endings of 9 low-index faces that aren't polar, each in its smallest cell, at chemical potentials midway between those of the film's equilibria with its two neighbouring solids. In rev-vdW-DF2's tests of this slab with Cl, CO and an adatom, a finer k-mesh than the energies' moved an energy of adsorption by up to 0.004 eV (0.2%), a wider cell (where the site was the same) by 0.009 eV (0.5%), and more held layers by 0.07 eV (4.1%), where the percentages are of those energies' mean size.", "method": "Plane-wave PAW DFT in our DFT code. rev-vdW-DF2 made the structures and vibrations, from starts that learned potentials proposed, and r²SCAN+rVV10, optB88-vdW and RPBE are single points on those structures. optB88-vdW is close kin to rev-vdW-DF2, so their agreement shows little, and RPBE has no dispersion, so it binds large fragments too weakly. A star marks what is adsorbed. Each fragment is alone in its cell on a clean face, where a film that grows is crowded and rough. Energies are electronic, with no zero-point energy unless they say so. The slab is Hf24Si24, with its lowest 20 atoms held, in a cell of 1.07 nm² by 25 Å, with a dipole correction. Its k-mesh is 2×2 shifted for structures and 3×3 for energies, which are extrapolated from a Gaussian smearing of 0.2 eV. Each energy had a search for lower electronic states. rev-vdW-DF2's also tested for a magnet, and the other methods have spin only where it found one. Wavenumbers are with the slab held still, so by the reduced mass the stretch of a bond to one of its atoms is too low, by up to about half where that atom is much the lighter. Reactants and products are each at their lowest found, and apart, from runs that aren't among those timed here. For a metal complex that any cycle doses, a whole silane, H2, O2, O3 and N2O, that is only among the forms in which it lands from the gas. Free molecules and solids were relaxed in rev-vdW-DF2 too, in cells and meshes of their own, and each method has one cutoff for them and the slab. Atoms count as bonded within 1.22 times the sum of their covalent radii plus 0.1 Å, and hollows of different stacking aren't told apart.", "search": "The learned potential PET-MAD began 18 scans and 40 guesses with the bonds half made, and refined the lowest, which it also tried at 24 other places. Another learned potential climbed from 32 copies of the lowest tops. DFT tried 3 of the lowest paths, and a lower one may exist. Moves between sites and conformers are taken to be faster than the step. One calculator jumped between all these structures, which is the likely cause of any warning on its trajectory's energy.", "known_errors": ["Against 15 barriers of small molecules on Ru, Rh, Ir and NiAl, derived from measurements (three are those of functionals that match molecular beams, one of them RPBE), the mean absolute error was 0.41 eV (46% of the mean size) in rev-vdW-DF2, 0.50 (55%) in r²SCAN+rVV10, 0.35 (39%) in optB88-vdW and 0.16 (18%) in RPBE. On average rev-vdW-DF2 put the 7 from the gas 0.56 eV (77%) too low, the 5 splittings on the surface 0.29 eV (31%) too low and the 3 recombinations 0.28 eV (22%) too high. In rev-vdW-DF2, 29 differences between them of over 0.2 eV (0.87 on average) were 58% off, and 86% had the right sign. So rev-vdW-DF2 missed our pass mark (0.2 eV and 25%, with differences under 50% off and 85% right in sign). RPBE met it. Trends between faces are barely tested. No measured case had a halogen, a precursor or a large ligand, or was on Mo or a silicide.", "A random 162 steps were searched again on PET-MAD alone, about three times as hard and from another seed. In rev-vdW-DF2 its top was over 0.1 eV lower (about 14% of a typical barrier) in 24, and that much higher in 11. Only 10 of the lower ones were converged saddles that lead to the products, and those were at most 0.5 eV lower.", "As a test of the program alone, VASP made r²SCAN+rVV10 single points on the same structures for 1099 steps of smaller fragments without spin. Its barriers differed from our DFT code's by a mean 0.004 eV (0.6% of their mean size), and by at most 0.03."], "outcome": "The top is a saddle that was converged on DFT's forces, with a negative curvature along its mode. DFT relaxations from its two sides gave the structures before and after it. Those could stop at 0.05 eV/Å, so either may be a shelf and no true minimum. It's the highest point of a path of several stages, not all of which DFT followed. The reactants are still whole on both sides of this saddle, so it only changes how they're bound. A further search went on from there towards the products, and its top lies 0.76 eV lower in rev-vdW-DF2, though that is no converged saddle.", "top_above_the_reactants_eV": {"r²SCAN+rVV10": 0.28, "optB88-vdW": 0.28, "RPBE": 0.43}, "top_above_the_free_molecule_eV": {"r²SCAN+rVV10": -0.27, "optB88-vdW": -0.25, "RPBE": 0.54, "signs": "differ, but only by RPBE's"}, "reaction_energy_eV": {"rev-vdW-DF2": -1.4, "r²SCAN+rVV10": -1.21, "optB88-vdW": -1.4, "RPBE": -1.08, "range": "0.32 eV, 25% of their mean size (0.19 eV without RPBE)", "signs": "agree"}, "rates": {"about": "By transition-state theory, at kT/h over the highest in free energy of the top and the two sides, with no tunnelling, diffusion or count of equivalent paths. Where two fragments meet, a constant is per site, and is to be multiplied by both coverages. The adsorbate's atoms vibrate harmonically on a rigid slab, with imaginary modes and those under 50 cm⁻¹ raised to that, which understates the entropy of what is loosely bound.", "°C": [200, 300, 400], "forward": {"rev-vdW-DF2_zero_point_change_to_the_top_eV": -0.03, "rev-vdW-DF2_prefactor_over_the_top_at_300_°C_per_s": "8.3e+11", "log10_rate_constant_per_s": {"rev-vdW-DF2": [9.4, 9.8, 10.2], "r²SCAN+rVV10": [9.2, 9.7, 10.0], "optB88-vdW": [9.2, 9.7, 10.0], "RPBE": [7.6, 8.3, 8.9], "range": [1.8, 1.5, 1.3], "range_without_RPBE": [0.2, 0.1, 0.2]}}, "backward": {"rev-vdW-DF2_zero_point_change_to_the_top_eV": 0.03, "rev-vdW-DF2_prefactor_over_the_top_at_300_°C_per_s": "3.4e+12", "log10_rate_constant_per_s": {"rev-vdW-DF2": [-5.5, -2.4, -0.2], "r²SCAN+rVV10": [-3.6, -0.8, 1.1], "optB88-vdW": [-5.8, -2.6, -0.4], "RPBE": [-3.9, -1.1, 0.9], "range": [2.2, 1.8, 1.5], "range_without_RPBE": [2.2, 1.8, 1.5]}}, "from_the_gas": {"about": "Of an ideal gas that is trapped at every collision, and then either leaves or takes this step, on 15 sites a nm².", "collisions_per_site_and_s_at_10_Pa": [7400.0, 6700.0, 6200.0], "log10_chance_per_collision": {"rev-vdW-DF2": [-2.5, -2.7, -2.7], "r²SCAN+rVV10": [-1.5, -1.8, -2.0], "optB88-vdW": [-1.8, -2.0, -2.2], "RPBE": [-10.2, -9.0, -8.1], "range": [8.7, 7.2, 6.1], "range_without_RPBE": [1.0, 0.9, 0.7]}}}, "in_rev-vdW-DF2": {"apart": {"SiClF3*": "F to 1 Hf", "F*": "F to 1 Hf", "SiClF2*": "Si to 2 Hf; F to 1 Hf; Cl to 1 Hf"}, "along_the_path": {"before": {"eV_against_the_top_on_the_structures_mesh": -0.21, "parting_Si2–F4_Å": 1.61, "bonded": "F to 1 Hf"}, "top": {"eV_against_the_top_on_the_structures_mesh": 0.0, "parting_Si2–F4_Å": 1.66, "bonded": "F to 1 Hf (×2)"}, "after": {"eV_against_the_top_on_the_structures_mesh": -0.34, "parting_Si2–F4_Å": 1.81, "bonded": "Si to 2 Hf and 1 Si; F to 1 Hf (×2)"}}, "at_the_top": {"bonds_to_the_slab_Å": {"F3–Hf(s)": [2.64], "F4–Hf(s)": [2.32]}, "own_bonds_Å": {"F1–Si2": 1.58, "Si2–F3": 1.62, "Si2–F4": 1.66, "Si2–Cl5": 2.04}, "bader_charge_e": -0.29, "bader_charges_e": {"F1": -0.85, "Si2": 3.1, "F3": -0.91, "F4": -0.9, "Cl5": -0.72}, "work_function_eV": {"clean": 4.4, "with_it": 4.53}, "d_band_centre_of_the_bonded_atoms_when_clean_eV": 1.42, "largest_move_of_a_slab_atom_Å": 0.07, "wavenumbers_cm-1": "102i 14 46 74 81 135 207 229 255 278 354 492 638 829 909", "structure_Å": "F1 0.00 0.00 3.25; Si2 1.01 -0.92 2.46; F3 0.15 -2.12 1.80; F4 2.18 0.12 1.92; Cl5 2.15 -1.97 3.78; Hf(s) 0.23 -2.16 -0.84; Hf(s) 2.35 0.40 -0.38"}}, "notes": ["SiClF3* is taken as it lands from the gas, with no full bond from its Si to the slab. A form with one may be much lower, and may be the one in which it lands on another face.", "In RPBE the reactant lies above the free molecule at this structure, so that method's rates here mean little."], "run_times": ["a search for a fragment's poses with the learned potential PET-MAD (53 atoms): 329 s on 16 vCPUs (Intel Xeon).", "a search for a step's saddles with the learned potential PET-MAD, 2 runs (53 atoms): 362 to 1,165 s each on 16 vCPUs (AMD EPYC, Intel Xeon).", "rev-vdW-DF2 search for a saddle and its ends in our DFT code, with the learned potential PET-MAD choosing the steps, 3 runs (53 atoms): 644 to 1,481 s each on 16 vCPUs (Intel Xeon).", "rev-vdW-DF2 relaxation of a slab in our DFT code (48 atoms): 69 s on 16 vCPUs (Intel Xeon).", "rev-vdW-DF2 single point on a slab in our DFT code, with a search for lower electronic states, 3 runs (48 to 53 atoms): 46 to 429 s each on 16 vCPUs (AMD EPYC, Intel Xeon).", "r²SCAN+rVV10 single point on a slab in our DFT code, with a search for lower electronic states, 2 runs (48 to 53 atoms): 94 to 174 s each on 16 vCPUs (AMD EPYC, Intel Xeon).", "optB88-vdW single point on a slab in our DFT code, with a search for lower electronic states, 2 runs (48 to 53 atoms): 55 to 108 s each on 16 vCPUs (Intel Xeon).", "RPBE single point on a slab in our DFT code, with a search for lower electronic states, 2 runs (48 to 53 atoms): 33 to 54 s each on 16 vCPUs (AMD EPYC).", "searches for saddles and their ends with a learned potential, and not DFT (53 atoms): 15 s on one shared H100.", "rev-vdW-DF2 force constants of an adsorbate by finite differences in our DFT code (53 atoms): 271 s on 16 vCPUs (AMD EPYC)."]}